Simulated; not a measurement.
{"formula": "VTeS", "space_group": "R-3m", "property": "magnetic ground state among collinear orders", "method": {"name": "r²SCAN+rVV10", "program": "dft", "known_error": "On metals of V to Ni other than oxides and halides in our tests, it told rightly whether a magnet has a net moment or is an antiferromagnet in 82 of 96, made strong magnets' net moments 14% too large on average, and gave moments to 13 of 22 that have no magnetic order. Its competing phases and elements may have used any of our builds. Put on one zero, their energies agreed within 0.13 meV per atom in nine of ten, but about one magnetic run in fifty ended in another state."}, "notes": ["The moments are spins alone, and a site's is that within a sphere whose radius is about 0.4 of its atom's shortest bond.", "The values with spin–orbit coupling rest on a further run, with no atom moved and the spins started along c. All the others leave it out.", "Plain r²SCAN's moments in the antiferromagnetic metals that we tested were about right where the measured ones are large, but 1 to 2 μB too high where those are about 2 μB or less. Plain r²SCAN also gives moments, small or large, to many metals that have no magnetic order.", "Without a U, r²SCAN+rVV10 can turn an insulating sulfide or selenide with moments into a metal, as r²SCAN did GaV₄S₈ in our tests, though most such metals had no gap in HSE06 either."], "caution": "Some of these results are doubtful; see the notes after them.", "structure": {"cell": {"a": 3.466, "c": 38.6}, "sites": [["V", "6c", 0, 0, 0.0692], ["Te", "6c", 0, 0, 0.2143], ["S", "6c", 0, 0, 0.3714]], "relaxed_in": "r²SCAN+rVV10", "starting_structure": "a calculated one from the Alexandria database"}, "values": {"magnetic_order": "antiferromagnetic", "kind_of_order_is_decided_in_this_method": false, "net_moment_μB_per_formula_unit": 0.0, "site_moments_μB": {"V": [1.38, -1.38], "Te": [0.15, -0.15, 0.05, -0.05], "S": [0.06, -0.06]}, "with_spin_orbit": {"sizes_of_spin_moments_μB": {"V": 1.38}}, "without_it_on_the_same_k_points": {"sizes_of_spin_moments_μB": {"V": 1.38}}, "list_of_orders": [{"order": "parallel spins", "energy_meV_per_magnetic_atom": 0}, {"order": "spins opposed in none of the V–V pairs at 3.47 Å, all at 5.33 Å and none at 7.71 Å", "energy_meV_per_magnetic_atom": 1.8}, {"order": "spins opposed in none of the V–V pairs at 3.47 Å, none at 5.33 Å and all at 7.71 Å", "energy_meV_per_magnetic_atom": 4.4}, {"order": "spins opposed in none of the V–V pairs at 3.47 Å, all at 5.33 Å and all at 7.71 Å", "energy_meV_per_magnetic_atom": 7.1}, {"order": "the ground state's order (spins opposed in 1/3 of the V–V pairs at 3.47 Å, none at 5.33 Å and 1/6 at 7.71 Å)", "energy_meV_per_magnetic_atom": 9.9}]}, "ground_state": {"method": "r²SCAN+rVV10", "program": "dft", "energy_above_hull_meV_per_atom": 151}, "notes_on_the_results": {"notes": ["By their coarse meshes of k-points, the list's energies can be several meV off.", "Another structure of this formula, one from Alexandria in space group C2/m, lies 45 meV per atom below the crystal.", "The magnetic order is undecided, since the lowest states are too close to rank with confidence. One of them has a net moment of 1.3 μB per formula unit, and the values are for another. Spins are opposed in 1/3 of the V–V pairs at 3.47 Å. The spins form (101) layers 3.0 Å apart, two up and two down.", "This is the lowest state found from 12 collinear starts. The list's distances and energies, per V, are from rougher runs with fewer k-points, on the structure relaxed from parallel spins. With the two compared states relaxed and with the full k-points, this state lies 3.7 meV per V below parallel spins. The list leaves out further states, from +17.9 up.", "In its magnetic order, a distortion strains the crystal by up to 1.1% and shifts atoms by up to 0.05 Å, which is averaged out in the structure that is given. Before that averaging, half of V has 3 S (2 at 2.32 and 1 at 2.38 Å) and half has 3 S (2 at 2.33 and 1 at 2.34 Å)."]}}